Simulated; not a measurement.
{"formula": "In(TeO3)Br", "space_group": "P2_1/c", "property": "relaxed structure and formation energy", "method": {"name": "r²SCAN+rVV10", "program": "our DFT code", "known_error": "On layered crystals in our tests, it missed measured formation enthalpies by 0.08 eV per atom and volumes by 1.9% on average. Its competing phases and elements may have used one too. Put on one zero, their energies agreed within 0.13 meV per atom in nine of ten, but about one magnetic run in fifty ended in another state."}, "notes": ["A learned potential took the relaxation's first steps, and DFT finished it. No distortion of lower symmetry was looked for, except any that an order of spins or orbitals brings, so the crystal may be unstable against one.", "The values with spin–orbit coupling rest on a further run, with no atom moved. All the others leave it out. In our tests on six compounds, our DFT code and VASP differed by 0.01 eV per atom on average in the coupling's effect on the formation energy.", "The hull is built from a list of measured and predicted phases of these elements, in the same method. Most of those were relaxed by a learned potential and then loosely by DFT, which in a few left the potential's cell as it was.", "A label such as O1 counts that element's sites, in the structure's order.", "The formation energy is relative to fcc In, trigonal Te, solid Br₂ and O₂ molecules.", "Our list of phases has no other structure of this formula, so none was compared.", "The gap in r²SCAN+rVV10 is typically 20 to 30% too narrow, by our tests."], "values": {"formation_energy_eV_per_atom": -1.359, "energy_above_hull_meV_per_atom": 0, "cohesive_energy_eV_per_atom": 3.89, "band_gap_eV": 3.44, "gap_is_direct": false, "least_direct_gap_eV": 3.46, "density_g_per_cm3": 5.95, "volume_Å3_per_atom": 17.24, "magnetic_order": "none", "formation_energy_with_spin_orbit_eV_per_atom": -1.348, "band_gap_with_spin_orbit_eV": 3.35, "least_direct_gap_with_spin_orbit_eV": 3.39, "dimensions_of_bonding": 2, "is_polar": false, "nearest_neighbours_Å": {"Te–O": 1.9, "In–O": 2.12, "In–Br": 2.72}, "neighbours": {"In": "4 O (2 at 2.12 and 2 at 2.17 Å) and 2 Br at 2.72 and 2.73 Å [InO₄Br₂ octahedron, angles 81 to 114°]", "Te": "3 O (2 at 1.90 and 1 at 1.92 Å) [TeO₃ trigonal pyramid]", "Br": "2 In at 2.72 and 2.73 Å (83° apart)", "O1": "1 Te at 1.92 Å and 2 In at 2.17 Å", "O2": "1 Te at 1.90 Å and 1 In at 2.12 Å (Te–O–In 138°)", "O3": "1 Te at 1.90 Å and 1 In at 2.12 Å (Te–O–In 138°)"}, "shortest_distances_of_other_pairs_Å": {"In–In": 3.61}, "lowest_mixture_of_other_formulas": [{"formula": "In2(TeO3)3", "space_group": "Pnma", "share_of_atoms": 0.778, "formation_energy_eV_per_atom": -1.445, "structure_is_from": "the Materials Project"}, {"formula": "InBr3", "space_group": "C2/m", "share_of_atoms": 0.222, "formation_energy_eV_per_atom": -1.007, "structure_is_from": "the Materials Project"}], "energy_above_that_mixture_meV_per_atom": -12}, "structure": {"cell": {"a": 8.557, "b": 6.874, "c": 7.219, "beta": 103.05}, "sites": [["In", "4e", 0.1714, 0.2496, 0.2963], ["Te", "4e", 0.196, 0.7281, 0.5526], ["Br", "4e", 0.414, 0.2081, 0.6127], ["O", "4e", 0.0298, 0.2141, 0.5083], ["O", "4e", 0.1733, 0.5552, 0.7498], ["O", "4e", 0.176, 0.5544, 0.3444]], "relaxed_in": "r²SCAN+rVV10", "before_relaxation": {"source": "a calculated one from the Materials Project", "space_group": "P2_1/c", "cell": {"a": 8.797, "b": 7.045, "c": 7.302, "beta": 103.02}, "sites": [["In", "4e", 0.1715, 0.2495, 0.297], ["Te", "4e", 0.1934, 0.7234, 0.5527], ["Br", "4e", 0.4088, 0.2054, 0.6125], ["O", "4e", 0.0292, 0.2179, 0.5084], ["O", "4e", 0.1752, 0.5547, 0.7525], ["O", "4e", 0.179, 0.5534, 0.3452]]}}, "notes_on_the_results": {"notes": ["Through its 2 Br and 4 O, In shares edges with 2 In, and corners with 4 Te. Through its 3 O, Te shares corners with 4 In.", "The strongest bonds, judged by their lengths, form layers, and the shortest contact between those is Br–O at 3.60 Å.", "The relaxed crystal is itself among the listed phases, one from the Materials Project, and the Materials Project or the COD lists a sample in its space group.", "No moments survive from a start with parallel spins.", "The band gap is indirect, from Γ to the zone-boundary point k = (0.5, 0, 0). The least direct gap lies at Γ. Here k is in the reciprocal axes of the conventional cell."]}, "run_times": {"relaxation_and_ground_state": ["Our DFT code, r²SCAN+rVV10 single point (24 atoms, 24 k-points, spin-polarised): 11 s on 16 vCPUs (AMD EPYC).", "Our DFT code, r²SCAN+rVV10 single point (24 atoms, 18 k-points): 14 s on 4 vCPUs (AMD EPYC).", "Our DFT code, r²SCAN+rVV10 relaxation, 2 runs (24 atoms): 16 s (24 k-points, 8 steps) and 18 s (90 k-points, 2 steps) on 16 vCPUs (AMD EPYC).", "Our DFT code, r²SCAN+rVV10 single point with band energies, 2 runs (24 atoms, 24 k-points): 9 s (bands at 10 k-points) and 15 s (bands at 73 k-points) on 16 vCPUs (AMD EPYC).", "Our DFT code, r²SCAN+rVV10+SOC single point with band energies (24 atoms, 18 k-points, bands at 12 k-points): 21 s on 16 vCPUs (AMD EPYC).", "Together these used 25 vCPU-minutes."]}}